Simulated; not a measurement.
{"formula": "RhPd14Zn", "space_group": "Amm2", "property": "Bader charges", "method": {"name": "r²SCAN, with Bader's analysis of the density", "program": "our DFT code", "known_error": "In our tests on over 100 crystals, our DFT code's and VASP's mean charges of an element differed by 0.01 e in the median, and by about 0.3 e at most, in perchlorates, where our DFT code's match a calculation with all the electrons."}, "notes": ["Sites are numbered by element in the order of the structure's list, and are given only where an element's atoms differ by 0.05 e or more.", "A Bader charge is not an oxidation state: in a salt it's usually smaller, and in an alloy it also counts how the atoms share the space.", "Our own script averages the atoms' charges, and gives any maximum of the density on a bond between two like atoms of a non-metal or metalloid to those atoms.", "Electrons between the atoms, as in an electride, count as an atom's unless the density has a maximum there.", "The remaining notes are on the crystal's structure and ground state.", "r²SCAN can give a metal moments that are too large, or that the real one lacks, and can choose the wrong order."], "caution": "The crystal's structure or ground state is in some doubt; see the notes after the results.", "structure": {"cell": {"a": 9.031, "b": 5.507, "c": 9.537}, "sites": [["Rh", "2a", 0, 0, 0], ["Pd", "2b", 0.5, 0, 0.1664], ["Pd", "2b", 0.5, 0, 0.6667], ["Pd", "4c", 0.2478, 0, 0.3354], ["Pd", "4c", 0.2487, 0, 0.835], ["Pd", "4d", 0, 0.2493, 0.753], ["Pd", "4e", 0.5, 0.2494, 0.4169], ["Pd", "8f", 0.2439, 0.2492, 0.583], ["Zn", "2a", 0, 0, 0.501]], "relaxed_in": "r²SCAN", "starting_structure": "a calculated one from the Alexandria database"}, "values": {"mean_charges_e": {"Rh": 0.03, "Pd": -0.04, "Zn": 0.59}, "charges_of_unlike_sites_e": {"Pd1": -0.01, "Pd2": -0.04, "Pd3": -0.04, "Pd4": -0.02, "Pd5": -0.1, "Pd6": -0.01, "Pd7": -0.06}, "mean_basin_volumes_Å3": {"Rh": 15.2, "Pd": 15.1, "Zn": 11.0}}, "ground_state": {"method": "r²SCAN", "program": "our DFT code", "energy_above_hull_meV_per_atom": 35, "magnetic_order": "ferromagnetic"}, "notes_on_the_results": {"notes": ["The remaining notes are on the crystal's structure and ground state.", "The ground state leaves out spin–orbit coupling, which is strong on Rh, and can change or remove the moments, and with them the order and any gap."]}, "run_times": {"this_property": ["Our DFT code, r²SCAN single point with Bader charges (16 atoms, 1,008 k-points, spin-polarised): 8.4 min on 16 vCPUs (Intel Xeon)."]}}